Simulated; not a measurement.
{"formula": "Hf3Ag5", "space_group": "P4/mmm", "property": "Bader charges", "method": {"name": "r²SCAN, with Bader's analysis of the density", "program": "our DFT code", "known_error": "In our tests on over 100 crystals, our DFT code's and VASP's mean charges of an element differed by 0.01 e in the median, and by about 0.3 e at most, in perchlorates, where our DFT code's match a calculation with all the electrons."}, "notes": ["Sites are numbered by element in the order of the structure's list, and are given only where an element's atoms differ by 0.05 e or more.", "A Bader charge is not an oxidation state: in a salt it's usually smaller, and in an alloy it also counts how the atoms share the space.", "Our own script averages the atoms' charges, and gives any maximum of the density on a bond between two like atoms of a non-metal or metalloid to those atoms.", "Electrons between the atoms, as in an electride, count as an atom's unless the density has a maximum there.", "The values leave out spin–orbit coupling."], "values": {"mean_charges_e": {"Hf": 0.45, "Ag": -0.27}, "charges_of_unlike_sites_e": {"Hf1": 0.4, "Hf2": 0.47, "Ag1": -0.01, "Ag2": -0.61, "Ag3": -0.06}, "mean_basin_volumes_Å3": {"Hf": 19.9, "Ag": 18.5}}, "structure": {"cell": {"a": 3.296, "c": 14.02}, "sites": [["Hf", "1a", 0, 0, 0], ["Hf", "2h", 0.5, 0.5, 0.1437], ["Ag", "1b", 0, 0, 0.5], ["Ag", "2g", 0, 0, 0.2709], ["Ag", "2h", 0.5, 0.5, 0.3861]], "relaxed_in": "r²SCAN", "starting_structure": "a calculated one from the Alexandria database"}, "ground_state": {"method": "r²SCAN", "program": "our DFT code", "energy_above_hull_meV_per_atom": 79, "magnetic_order": "none"}, "run_times": {"this_property": ["Our DFT code, r²SCAN single point with Bader charges (8 atoms, 576 k-points): 35 s on 4 vCPUs (Intel Xeon)."]}}